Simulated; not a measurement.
{"formula": "LiPbUS4", "space_group": "Imma", "property": "orbital make-up of the electronic states", "method": {"name": "r²SCAN, with Löwdin's projections of the states", "program": "our DFT code", "known_error": "In our tests on 61 crystals, our DFT code and VASP agreed within 0.05 eV on a centre and 1 point on a share nine times in ten, but another choice of orbitals often changes a share by 10 to 60% of itself, and typically moves a centre by 0.1 eV, or by 0.3 for an early metal's d and 0.7 for a metal's p."}, "notes": ["Our DFT code projects the states on free atoms' orbitals, made orthogonal by Löwdin's method, and our own script averages over energy, so counts and shares are approximate.", "A shell's centre is the mean energy of the middle 80% of its filled states, over all its element's atoms, and its marks are the means around their 10% and 90% points. Its count includes its share of the bonds, so a formally empty shell has one too.", "Energies are from the valence-band top, and states are counted down to −12 eV, or −17 for Pb 6s, Pb 6p, U 6d and S 3p. A shell may have gaps between its marks, so its centre is a mean and needn't be a level. Weight in a distant band can pull a mark far out, and the centre too.", "In reality the 5f states of U are much changed by spin–orbit coupling and by correlation, which are left out, so their figures are only a rough guide.", "The shares of the highest filled and the lowest empty state are means over any states that are degenerate with them. Those within 0.3 eV can differ, since a flatter band nearby can outweigh that state.", "The rest of the states lies in shells that aren't named, such as most elements' outer s, or in no orbital, as between the atoms. Most metals' empty p shells aren't projected on, so their neighbours' counts and shares take in part of that weight.", "The d shell of U is wide enough to take in part of the neighbours' states, so its weight in the filled states can be too high.", "These states are calculated without spin–orbit coupling, which would split Pb 6p.", "The remaining notes are on the crystal's structure and ground state.", "A partly filled 5f shell has several states in r²SCAN, and a calculation can end in one that is up to 0.1 eV per atom above the lowest, with another gap and another ranking of the magnetic orders.", "The ground state's moments on uranium are the spins alone, without the orbital moments that spin–orbit coupling brings. The real moments on uranium, and their order, may be quite different, or they may vanish.", "r²SCAN puts the filled 5f levels of uranium too high and the empty ones too low, so the real gap may be much wider than r²SCAN's.", "With spin–orbit coupling a gap in r²SCAN is usually too narrow, so it needn't be nearer the real one than the gap without.", "r²SCAN can choose the wrong magnetic order, or give one to a crystal that really has none."], "values": {"filled_shells": {"Pb 6s": {"electrons_per_atom": 1.9, "centre_eV": -6.76, "lower_mark_eV": -9.5, "upper_mark_eV": -1.0}, "Pb 6p": {"electrons_per_atom": 1.4, "centre_eV": null, "lower_mark_eV": null, "upper_mark_eV": -1.7}, "U 6d": {"electrons_per_atom": 2.6, "centre_eV": null, "lower_mark_eV": null, "upper_mark_eV": -1.7}, "U 5f": {"electrons_per_atom": 2.8, "centre_eV": -1.04, "lower_mark_eV": -2.5, "upper_mark_eV": -0.3}, "S 3p": {"electrons_per_atom": 4.6, "centre_eV": -2.19, "lower_mark_eV": -3.7, "upper_mark_eV": -0.8}}, "shares_within_0.3_eV_of_the_valence_band_top_percent": {"U 5f": 61, "S 3p": 30, "Pb 6s": 5, "U 6d": 1, "Pb 6p": 1, "the rest": 2}, "shares_within_0.3_eV_of_the_conduction_band_bottom_percent": {"U 5f": 83, "S 3p": 9, "U 6d": 3, "Pb 6p": 2, "the rest": 3}, "shares_of_the_highest_filled_state_percent": {"S 3p": 70, "Pb 6s": 12, "U 5f": 9, "U 6d": 5, "Pb 6p": 1, "the rest": 3}, "shares_of_the_lowest_empty_state_percent": {"U 5f": 89, "S 3p": 5, "Pb 6p": 4, "the rest": 2}}, "structure": {"cell": {"a": 8.312, "b": 9.099, "c": 9.035}, "sites": [["Li", "4a", 0, 0, 0], ["Pb", "4e", 0, 0.25, 0.6831], ["U", "4c", 0.25, 0.25, 0.25], ["S", "8h", 0, 0.066, 0.2739], ["S", "8i", 0.2039, 0.25, 0.9706]], "relaxed_in": "r²SCAN", "starting_structure": "a calculated one from the Alexandria database"}, "ground_state": {"method": "r²SCAN", "program": "our DFT code", "energy_above_hull_meV_per_atom": 51, "magnetic_order": "antiferromagnetic"}, "notes_on_the_results": {"notes": ["Part of Pb 6p lies far down, among the s bands, which pull its lower mark down to −11.8 eV, and can pull its centre too, which comes out at −4.18 eV, so neither is given as a value.", "Part of U 6d lies far down, among the s bands, which pull its lower mark down to −12.2 eV, and can pull its centre too, which comes out at −4.59 eV, so neither is given as a value."]}, "run_times": {"this_property": ["Our DFT code, r²SCAN single point with density of states (28 atoms, 75 k-points, 320-point k-mesh for the density of states, spin-polarised): 1.9 min on 16 vCPUs (AMD EPYC)."]}}